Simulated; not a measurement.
{"formula": "CoRuRh6", "space_group": "P4/mmm", "property": "altermagnetism and spin splitting", "method": {"name": "r²SCAN", "program": "dft", "known_error": "Its classing of a given order agreed with a second analysis for all 137 antiferromagnets in our tests, so it is as sure as the calculated order and structure."}, "notes": ["The remaining notes are on the crystal's structure and ground state.", "r²SCAN puts the magnetic metals Cr, Fe and Co too low in energy beside many of their compounds, so one that has been made can seem unstable, most of all where that element is among its competing phases.", "A non-collinear magnetic order, of which none was calculated, may be lower.", "r²SCAN can give a metal moments that are too large, or that the real one lacks, and can choose the wrong order."], "values": {"is_altermagnet": false, "largest_spin_moment_within_a_sphere_μB": 2.2}, "structure": {"cell": {"a": 5.35, "c": 3.757}, "sites": [["Co", "1a", 0, 0, 0], ["Ru", "1c", 0.5, 0.5, 0], ["Rh", "2f", 0, 0.5, 0], ["Rh", "4k", 0.2498, 0.2498, 0.5]], "relaxed_in": "r²SCAN", "starting_structure": "a calculated one from the Alexandria database"}, "ground_state": {"method": "r²SCAN", "program": "dft", "energy_above_hull_meV_per_atom": 27, "magnetic_order": "antiferromagnetic"}, "notes_on_the_results": {"notes": ["In the calculated order, spins are parallel out to 3.76 Å, and opposed in all of the Co–Co pairs at 5.35 Å and in all at 6.54 Å. The real crystal's pattern can be another.", "It isn't an altermagnet, since a translation takes one spin's atoms to the other's, which makes the two spins' bands the same at every k-point. None of the orders that were searched is one."]}}